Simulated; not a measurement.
{"molecule": "V(NtBu)Br3", "what": "How tribromo(tert-butylimido)vanadium ionises, takes up an electron and breaks into ions, in the gas", "formula": "C4H9Br3NV", "ligands": {"NtBu": "tert-butylimido"}, "about": "Each species is calculated as one molecule in vacuum, in its lowest form found. Molecules are chosen to fill series, and some have never been made.", "series": ["The ions of M(NtBu)Br3, in the gas", "The ions of V(NtBu)X3, in the gas", "Ions by the loss of NtBu from M(NtBu)Br3, in the gas", "Ions by the loss of NtBu from V(NtBu)X3, in the gas", "Ions by the loss of Br from M(NtBu)Br3, in the gas", "Ions by the loss of X from V(NtBu)X3, in the gas"], "method": {"program": "PySCF 2.15.1, with density fitting. Our own code converges most of its orbitals, by direct minimisation, moves the atoms, and does some of its sums in a faster order.", "structures": "Relaxed in ωB97X-D3(BJ) and def2-TZVP (def2-SVP on C and H past 12 atoms), with core potentials beyond Kr, and with diffuse s and p functions for an anion. Differences of its forces gave the harmonic vibrations. Hirshfeld's charges and spins rest on spherical, spin-restricted Hartree–Fock atoms in their ground configurations, with fractional fillings.", "search": "A neutral's shapes, conformers and spins were searched with the learned potential OrbMol-v2, and then with DFT. Each ion was relaxed in its likely spins, first in def2-SVP, from the neutral's structure, from forms that the potential proposed and, with up to 8 atoms, from stretched and bent ones. It's the lowest form that any start reached, even if its bonds changed. Other isomers weren't searched for, and may lie lower.", "energies": "Differences of single points on those structures, with all electrons and scalar relativity (X2C), in x2c-TZVPPall with diffuse s, p and d functions (on H, x2c-TZVPall with a diffuse s). Each electronic state is the lowest found in ωB97X-D3(BJ), and the other methods start from it. Open shells are unrestricted, and so is a singlet where that was found to lower it. The main method is ωB97M-V, whose VV10 term is added after convergence, and B2GP-PLYP is a double hybrid. Each species has the spin that is lowest in ωB97M-V, unless all three other functionals put another lower. PBE0, and r²SCAN more so, tend to spread a hole or an extra electron too widely, which makes such ions too stable. An anion counts only if it holds its electron, in ωB97M-V and at its own structure, since the energy of one that doesn't depends on the basis.", "shared_terms": "Every method's value includes the same spin–orbit shift, from two-component X2C with Boettger's screening, in a split-valence basis, with 30% exact and 70% non-collinear Slater exchange, whose spin part is scaled where a transition metal's spin would otherwise change. In tests that scaling itself lowered a state by up to 0.14 eV (2% of an ionisation energy), and which states had it isn't recorded. The shift can also miss much of a degenerate level's lowering, which matters most in small radicals of heavy metals. Adiabatic values and thresholds are for 0 K, with the same unscaled zero-point energies. Vertical ones have none. An affinity is positive where the anion lies below the neutral.", "neutrals_whose_search_was_refined_in_PBE0-D3(BJ)_in_dft": ["V(NtBu)Br3", "VBr3", "V(NtBu)Br2"]}, "checks_against_measurements": ["On 24 measured vertical ionisation energies of transition metals' compounds (d⁰ and d¹⁰ halides and oxides, metallocenes and two carbonyls), ωB97M-V is off by a mean of 0.22 eV (2.3%), which passes the limit of 5% that was set beforehand, as do its trends. It had no case like this one, so this counts as unchecked.", "On 23 measured adiabatic ionisation energies of transition metals' compounds (small oxides, carbonyls, Cp compounds and three monofluorides), ωB97M-V is off by a mean of 0.22 eV (2.9%), which passes the limit of 5% that was set beforehand, as do its trends. It had no case like this one, so this counts as unchecked.", "On 36 measured adiabatic electron affinities of transition metals' compounds (mostly oxides and carbonyls, with only two halides), ωB97M-V is off by a mean of 0.20 eV (9.8%), which passes the limit of 12% that was set beforehand, as do its trends. It had no case like this one, so this counts as unchecked.", "On 14 measured vertical detachment energies (two thirds of them of metal halides' closed-shell anions), ωB97M-V is off by a mean of 0.13 eV (2.7%), but that is too few to judge. It gave no value for 1 more. Its mean signed error is -2.0%, and its largest is 0.22 eV. Its differences between related molecules are 17% off, and 5 of the 5 that are clearly not zero have the right sign. The other methods' mean errors are PBE0-D3(BJ) 11.1% on 14, r²SCAN-D4 15.0% on 14, B2GP-PLYP-D3(BJ) 5.4% on 14, CCSD(T) 1.2% on 14.", "On 16 measured thresholds of dissociative ionisation (of halomethanes, three hydrides and three carbonyls), ωB97M-V is off by a mean of 0.25 eV (2.1%), which passes the limit of 3% that was set beforehand, as do its trends. It had no case like this one, so this counts as unchecked.", "Vertical affinities and the other thresholds have no check of their own."], "check_of_the_search": "120 of these molecules, of up to 25 atoms, were drawn at random and calculated again from other starts, with twice the search. Of 63 main-group ones, 59 kept their ionisation energies and adiabatic affinity within 0.05 eV (about 0.5% of an ionisation energy), and in 1 a value changed by over 0.2 eV or only one search found the ion. Of 57 with a transition metal, 54 kept their ionisation energies and adiabatic affinity within 0.05 eV (about 0.5% of an ionisation energy), and in none a value changed by over 0.2 eV or only one search found the ion.", "check_in_a_second_code": "Psi4 1.11 repeated ωB97M-V's single points for 56 small molecules drawn at random, from its own first guess and with no search for the electronic state. Of 99 adiabatic ionisation energies and affinities, 88 agree within 0.02 eV (about 0.2% of an ionisation energy, or 1% of an affinity), and 9 differ by over 0.1 eV. In 8 of those Psi4's total energies are the higher, as they would be if it stopped in a higher state. The median difference is 0.3 meV. ", "doubts": ["Some of these results are doubtful; see the notes after them."], "ionisation": {"vertical_ionisation_energy": {"eV": {"ωB97M-V": 9.81, "PBE0-D3(BJ)": 9.42, "r²SCAN-D4": 9.18, "B2GP-PLYP-D3(BJ)": 11.04}, "agreement": "They agree on its sign, and span 1.86 eV (19% of ωB97M-V's).", "of_which_eV": {"spin–orbit": -0.04}}, "adiabatic_ionisation_energy": {"eV": {"ωB97M-V": 9.51, "PBE0-D3(BJ)": 9.16, "r²SCAN-D4": 8.91, "B2GP-PLYP-D3(BJ)": 9.58}, "agreement": "They agree on its sign, and span 0.67 eV (7% of ωB97M-V's).", "of_which_eV": {"zero-point": -0.05, "spin–orbit": -0.02}}, "the_ion's_relaxation_from_the_neutral's_structure_in_ωB97M-V_eV": -0.28, "the_orbital_that_is_emptied_in_ωB97M-V": {"percent_on": {"Br 4p": 65, "N 2p": 22, "V 3d": 6, "C 2p": 6}, "rms_radius_Å": 2.3, "without_that_electron_it_is_a": "doublet"}}, "attachment": {"vertical_electron_affinity": {"eV": {"ωB97M-V": 2.67, "PBE0-D3(BJ)": 2.41, "r²SCAN-D4": 2.02, "B2GP-PLYP-D3(BJ)": 1.38}, "agreement": "They agree on its sign, and span 1.29 eV (48% of ωB97M-V's).", "of_which_eV": {"spin–orbit": -0.01}}, "adiabatic_electron_affinity": {"eV": {"ωB97M-V": 3.23, "PBE0-D3(BJ)": 2.93, "r²SCAN-D4": 2.57, "B2GP-PLYP-D3(BJ)": 1.51}, "agreement": "They agree on its sign, and span 1.72 eV (53% of ωB97M-V's).", "of_which_eV": {"zero-point": 0.04, "spin–orbit": -0.01}}, "anion's_vertical_detachment_energy": {"eV": {"ωB97M-V": 3.68, "PBE0-D3(BJ)": 3.36, "r²SCAN-D4": 2.9, "B2GP-PLYP-D3(BJ)": 1.81}, "agreement": "They agree on its sign, and span 1.87 eV (51% of ωB97M-V's).", "of_which_eV": {"spin–orbit": -0.01}}, "the_ion's_relaxation_from_the_neutral's_structure_in_ωB97M-V_eV": -0.51, "the_extra_electron's_orbital_in_the_relaxed_anion_in_ωB97M-V": {"percent_on": {"V 3d": 75, "Br 4p": 20}, "rms_radius_Å": 1.4, "without_that_electron_it_is_a": "singlet"}}, "breaking": {"a_threshold_is": "The least energy that an electron has to bring, for two parts at rest in their lowest forms. An ion can appear later than that, since no barrier or rate of breaking is calculated, and attachment happens only at the molecule's resonances, which aren't calculated either. A negative threshold means that the step gives out energy. To break a bond into neutrals or an ion pair, an electron usually has to excite the molecule first, which can take several eV more than the energy given. Only the breaks that are listed were calculated, and another, such as one within a ligand or the loss of H2 or HX, may need less.", "breaks": [{"parts": [{"species": "VBr3", "name": "vanadium tribromide", "spins": {"VBr3": "triplet", "VBr3⁺": "doublet", "VBr3⁻": "quartet"}, "in_ωB97M-V_eV": {"adiabatic ionisation energy": 9.2, "adiabatic electron affinity": 3.33}}, {"species": "NtBu", "name": "tert-butylnitrene", "spins": {"NtBu": "triplet", "NtBu⁺": "doublet", "NtBu⁻": "doublet"}, "in_ωB97M-V_eV": {"adiabatic ionisation energy, to NtBu⁺ (rearranged)": 6.0, "adiabatic electron affinity": 0.28}, "notes": ["NtBu⁺ has 1 stretched or broken C–C bond (2.60 Å) and 1 new C–N contact at a bonding distance (1.42 Å)."]}], "thresholds": [{"bond dissociation energy at 0 K": "V(NtBu)Br3 → VBr3 + NtBu", "eV": {"ωB97M-V": 3.51, "PBE0-D3(BJ)": 3.68, "r²SCAN-D4": 4.24, "B2GP-PLYP-D3(BJ)": 5.52}, "agreement": "They agree on its sign, and span 2.01 eV (57% of ωB97M-V's).", "of_which_eV": {"zero-point": -0.13, "spin–orbit": 0.0}}, {"dissociative ionisation": "e⁻ + V(NtBu)Br3 → VBr3⁺ + NtBu + 2 e⁻", "eV": {"ωB97M-V": 12.71, "PBE0-D3(BJ)": 12.61, "r²SCAN-D4": 12.75, "B2GP-PLYP-D3(BJ)": 13.79}, "agreement": "They agree on its sign, and span 1.18 eV (9% of ωB97M-V's).", "of_which_eV": {"zero-point": -0.12, "spin–orbit": -0.01}, "dissociation_energy_of_V(NtBu)Br3⁺_into_these_in_ωB97M-V_eV": 3.2}, {"dissociative ionisation": "e⁻ + V(NtBu)Br3 → VBr3 + NtBu⁺ (rearranged) + 2 e⁻", "eV": {"ωB97M-V": 9.51, "PBE0-D3(BJ)": 9.61, "r²SCAN-D4": 10.14, "B2GP-PLYP-D3(BJ)": 11.53}, "agreement": "They agree on its sign, and span 2.02 eV (21% of ωB97M-V's).", "of_which_eV": {"zero-point": -0.13, "spin–orbit": 0.0}, "dissociation_energy_of_V(NtBu)Br3⁺_into_these_in_ωB97M-V_eV": 0.0}, {"dissociative attachment": "e⁻ + V(NtBu)Br3 → VBr3⁻ + NtBu", "eV": {"ωB97M-V": 0.17, "PBE0-D3(BJ)": 0.58, "r²SCAN-D4": 1.4, "B2GP-PLYP-D3(BJ)": 2.33}, "agreement": "They agree on its sign, and span 2.16 eV (1271% of ωB97M-V's).", "of_which_eV": {"zero-point": -0.15, "spin–orbit": 0.01}, "dissociation_energy_of_V(NtBu)Br3⁻_into_these_in_ωB97M-V_eV": 3.4}, {"dissociative attachment": "e⁻ + V(NtBu)Br3 → VBr3 + NtBu⁻", "eV": {"ωB97M-V": 3.23, "PBE0-D3(BJ)": 3.48, "r²SCAN-D4": 3.95, "B2GP-PLYP-D3(BJ)": 5.28}, "agreement": "They agree on its sign, and span 2.05 eV (63% of ωB97M-V's).", "of_which_eV": {"zero-point": -0.22, "spin–orbit": 0.0}, "dissociation_energy_of_V(NtBu)Br3⁻_into_these_in_ωB97M-V_eV": 6.46}, {"ion pair": "e⁻ + V(NtBu)Br3 → VBr3⁻ + NtBu⁺ (rearranged) + e⁻", "eV": {"ωB97M-V": 6.17, "PBE0-D3(BJ)": 6.51, "r²SCAN-D4": 7.3, "B2GP-PLYP-D3(BJ)": 8.34}, "agreement": "They agree on its sign, and span 2.17 eV (35% of ωB97M-V's).", "of_which_eV": {"zero-point": -0.15, "spin–orbit": 0.01}}]}, {"parts": [{"species": "V(NtBu)Br2", "name": "dibromo(tert-butylimido)vanadium", "spins": {"V(NtBu)Br2": "doublet", "V(NtBu)Br2⁺": "singlet", "V(NtBu)Br2⁻": "triplet"}, "in_ωB97M-V_eV": {"adiabatic ionisation energy": 8.6, "adiabatic electron affinity": 2.54}}, {"species": "Br", "name": "bromine atom", "spins": {"Br": "doublet", "Br⁺": "triplet", "Br⁻": "singlet"}, "in_ωB97M-V_eV": {"adiabatic ionisation energy": 11.71, "adiabatic electron affinity": 3.23}}], "thresholds": [{"bond dissociation energy at 0 K": "V(NtBu)Br3 → V(NtBu)Br2 + Br", "eV": {"ωB97M-V": 2.54, "PBE0-D3(BJ)": 2.83, "r²SCAN-D4": 3.22, "B2GP-PLYP-D3(BJ)": 4.37}, "agreement": "They agree on its sign, and span 1.83 eV (72% of ωB97M-V's).", "of_which_eV": {"zero-point": -0.05, "spin–orbit": -0.15}}, {"dissociative ionisation": "e⁻ + V(NtBu)Br3 → V(NtBu)Br2⁺ + Br + 2 e⁻", "eV": {"ωB97M-V": 11.14, "PBE0-D3(BJ)": 11.22, "r²SCAN-D4": 11.3, "B2GP-PLYP-D3(BJ)": 11.3}, "agreement": "They agree on its sign, and span 0.16 eV (1% of ωB97M-V's).", "of_which_eV": {"zero-point": -0.03, "spin–orbit": -0.15}, "dissociation_energy_of_V(NtBu)Br3⁺_into_these_in_ωB97M-V_eV": 1.64}, {"dissociative ionisation": "e⁻ + V(NtBu)Br3 → V(NtBu)Br2 + Br⁺ + 2 e⁻", "eV": {"ωB97M-V": 14.25, "PBE0-D3(BJ)": 14.58, "r²SCAN-D4": 15.03, "B2GP-PLYP-D3(BJ)": 16.04}, "agreement": "They agree on its sign, and span 1.79 eV (13% of ωB97M-V's).", "of_which_eV": {"zero-point": -0.05, "spin–orbit": -0.2}, "dissociation_energy_of_V(NtBu)Br3⁺_into_these_in_ωB97M-V_eV": 4.75}, {"dissociative attachment": "e⁻ + V(NtBu)Br3 → V(NtBu)Br2⁻ + Br", "eV": {"ωB97M-V": 0.0, "PBE0-D3(BJ)": 0.43, "r²SCAN-D4": 1.06, "B2GP-PLYP-D3(BJ)": 1.8}, "agreement": "They leave its sign open, as one is within 0.05 eV of zero, and span 1.80 eV.", "of_which_eV": {"zero-point": -0.09, "spin–orbit": -0.14}, "dissociation_energy_of_V(NtBu)Br3⁻_into_these_in_ωB97M-V_eV": 3.23}, {"dissociative attachment": "e⁻ + V(NtBu)Br3 → V(NtBu)Br2 + Br⁻", "eV": {"ωB97M-V": -0.69, "PBE0-D3(BJ)": -0.43, "r²SCAN-D4": -0.11, "B2GP-PLYP-D3(BJ)": 1.13}, "agreement": "They disagree on its sign, and span 1.82 eV (264% of ωB97M-V's).", "of_which_eV": {"zero-point": -0.05, "spin–orbit": 0.01}, "dissociation_energy_of_V(NtBu)Br3⁻_into_these_in_ωB97M-V_eV": 2.54}, {"ion pair": "e⁻ + V(NtBu)Br3 → V(NtBu)Br2⁺ + Br⁻ + e⁻", "eV": {"ωB97M-V": 7.91, "PBE0-D3(BJ)": 7.96, "r²SCAN-D4": 7.97, "B2GP-PLYP-D3(BJ)": 8.07}, "agreement": "They agree on its sign, and span 0.16 eV (2% of ωB97M-V's).", "of_which_eV": {"zero-point": -0.03, "spin–orbit": 0.0}}]}], "notes": ["In ωB97M-V the lowest dissociative ionisation here is e⁻ + V(NtBu)Br3 → VBr3 + NtBu⁺ (rearranged) + 2 e⁻, at 9.51 eV. Another is lower in B2GP-PLYP-D3(BJ).", "Of the thresholds given, the lowest whose ion keeps its own bonds is e⁻ + V(NtBu)Br3 → V(NtBu)Br2⁺ + Br + 2 e⁻, at 11.14 eV.", "In ωB97M-V the lowest dissociative attachment here is e⁻ + V(NtBu)Br3 → V(NtBu)Br2 + Br⁻, at -0.69 eV. It's the lowest in the other methods too."]}, "structures": [{"species": "V(NtBu)Br3", "spin": "singlet", "in_ωB97X-D3(BJ)": {"parts": [{"part": "V", "count": 1, "Hirshfeld_charge_e": 0.29}, {"part": "NtBu", "count": 1, "distances_Å": {"V–N": 1.566}, "Hirshfeld_charge_e": 0.05}, {"part": "Br", "count": 3, "distances_Å": {"V–Br": 2.296}, "Hirshfeld_charge_e": -0.12}], "angles_degrees": {"Br–V–Br": [113], "Br–V–N": [105]}, "zero_point_energy_eV": 3.565, "atoms_Å": "V 0.000 0.000 0.000; C -1.553 -3.352 0.708; C -2.141 -1.944 0.852; C -3.343 -1.735 -0.076; C -2.490 -1.623 2.310; N -1.115 -1.008 0.441; H -2.305 -4.098 1.006; H -0.666 -3.470 1.347; H -1.258 -3.545 -0.334; H -3.064 -1.926 -1.123; H -3.719 -0.704 0.001; H -4.151 -2.428 0.205; H -2.870 -0.595 2.401; H -3.266 -2.319 2.664; H -1.603 -1.724 2.953; Br 0.486 1.225 1.880; Br -0.940 1.251 -1.680; Br 1.750 -1.306 -0.710"}}, {"species": "V(NtBu)Br3⁺", "spin": "doublet", "⟨S²⟩_in_ωB97M-V": 0.79, "starts_relaxed": {"by the learned potential": 24, "by DFT": 3}, "in_ωB97X-D3(BJ)": {"parts": [{"part": "V", "count": 1, "Hirshfeld_charge_e": 0.34, "Hirshfeld_spin": -0.1}, {"part": "NtBu", "count": 1, "distances_Å": {"V–N": 1.657}, "Hirshfeld_charge_e": 0.36, "Hirshfeld_spin": 0.73}, {"part": "Br", "count": 2, "distances_Å": {"V–Br": 2.232}, "Hirshfeld_charge_e": 0.07, "Hirshfeld_spin": 0.03}, {"part": "Br", "count": 1, "distances_Å": {"V–Br": 2.227}, "Hirshfeld_charge_e": 0.17, "Hirshfeld_spin": 0.3}], "angles_degrees": {"Br–V–Br": [111, 116], "Br–V–N": [99, 106]}, "zero_point_energy_eV": 3.518, "atoms_Å": "V 0.000 0.000 0.000; C -1.597 -3.416 0.728; C -2.153 -1.991 0.890; C -3.347 -1.749 -0.096; C -2.567 -1.657 2.333; N -1.177 -1.067 0.469; H -2.381 -4.133 1.009; H -0.731 -3.568 1.389; H -1.296 -3.609 -0.311; H -3.043 -1.953 -1.132; H -3.724 -0.721 -0.006; H -4.139 -2.454 0.197; H -2.941 -0.626 2.411; H -3.367 -2.348 2.637; H -1.716 -1.786 3.018; Br 0.382 1.328 1.752; Br -1.040 0.945 -1.727; Br 1.794 -1.232 -0.493"}}, {"species": "V(NtBu)Br3⁻", "spin": "doublet", "⟨S²⟩_in_ωB97M-V": 0.78, "starts_relaxed": {"by the learned potential": 24, "by DFT": 3}, "in_ωB97X-D3(BJ)": {"parts": [{"part": "V", "count": 1, "Hirshfeld_charge_e": 0.24, "Hirshfeld_spin": 1.07}, {"part": "NtBu", "count": 1, "distances_Å": {"V–N": 1.607}, "Hirshfeld_charge_e": -0.25, "Hirshfeld_spin": -0.18}, {"part": "Br", "count": 3, "distances_Å": {"V–Br": 2.425}, "Hirshfeld_charge_e": -0.32, "Hirshfeld_spin": 0.04}], "angles_degrees": {"Br–V–Br": [102, 110, 117], "Br–V–N": [102, 108, 115]}, "zero_point_energy_eV": 3.528, "atoms_Å": "V 0.000 0.000 0.000; C 3.123 -1.464 -1.945; C 2.846 -0.750 -0.614; C 3.493 0.642 -0.598; C 3.344 -1.590 0.571; N 1.420 -0.584 -0.475; H 2.740 -0.864 -2.786; H 2.622 -2.444 -1.965; H 4.207 -1.617 -2.085; H 3.264 1.149 0.351; H 4.588 0.565 -0.714; H 3.086 1.258 -1.414; H 2.870 -2.584 0.560; H 3.078 -1.094 1.516; H 4.439 -1.717 0.523; Br 0.488 0.680 2.277; Br -1.835 -1.585 -0.032; Br -0.346 2.130 -1.104"}}], "notes_on_the_results": {"doubts": ["ωB97M-V lies 0.43 eV outside the other functionals' range for e⁻ + V(NtBu)Br3 → V(NtBu)Br2⁻ + Br (and over 0.3 eV for the anion's vertical detachment energy and 3 more thresholds), so the main value is unsure. In smaller compounds of transition metals where it did so, CCSD(T) usually lay towards the others.", "The double hybrid lies 1.39 eV outside the other functionals' range for e⁻ + V(NtBu)Br3 → VBr3 + NtBu⁺ (rearranged) + 2 e⁻ (and over 0.6 eV for the vertical electron affinity, the adiabatic electron affinity, the anion's vertical detachment energy, the vertical ionisation energy and 9 more thresholds). Either side may be wrong, as where one determinant describes a species badly.", "In the reference determinant of B2GP-PLYP-D3(BJ), V(NtBu)Br3⁻ is a mixture of spins (⟨S²⟩ is 1.15, against 0.75 for a pure doublet), which makes B2GP-PLYP-D3(BJ) less sure.", "In B2GP-PLYP-D3(BJ), VBr3 slid away from the electronic state that it started in.", "In the reference determinant of B2GP-PLYP-D3(BJ), V(NtBu)Br2 is a mixture of spins (⟨S²⟩ is 1.25, against 0.75 for a pure doublet), which makes B2GP-PLYP-D3(BJ) less sure.", "In the reference determinant of B2GP-PLYP-D3(BJ), V(NtBu)Br3⁺ at the neutral's structure is a mixture of spins (⟨S²⟩ is 1.37, against 0.75 for a pure doublet), which makes B2GP-PLYP-D3(BJ) less sure."]}, "run_times": ["ωB97X-D3(BJ) relaxations of a neutral species, with its vibrations, and its single points in four functionals and with spin–orbit coupling, and its ions at that structure, its Hartree–Fock orbitals and its dipole in small fields, in PySCF (18 atoms): 2,317 s on 16 vCPUs (AMD EPYC).", "search over the ions' shapes, conformers and spins, with the learned potential OrbMol-v2, 4 runs (4 to 18 atoms): 18 to 147 s each on 4 vCPUs (AMD EPYC).", "ωB97X-D3(BJ) relaxations of a cation, with its vibrations, and its single points in four functionals and with spin–orbit coupling, in PySCF (18 atoms): 3,539 s on 16 vCPUs (Intel Xeon).", "ωB97X-D3(BJ) relaxations of an anion, with its vibrations, and its single points in four functionals and with spin–orbit coupling, in PySCF (18 atoms): 3,861 s on 16 vCPUs (AMD EPYC).", "ωB97X-D3(BJ) relaxations of a neutral species, with its vibrations, and its single points in four functionals and with spin–orbit coupling, and its ions at that structure, its Hartree–Fock orbitals and its dipole in small fields, in PySCF, 3 runs (1 to 14 atoms): 18 to 2,724 s each on 4 vCPUs (AMD EPYC).", "ωB97X-D3(BJ) relaxations of a cation, with its vibrations, and its single points in four functionals and with spin–orbit coupling, in PySCF, 3 runs (1 to 14 atoms): 17 to 1,600 s each on 4 vCPUs (AMD EPYC).", "ωB97X-D3(BJ) relaxations of an anion, with its vibrations, and its single points in four functionals and with spin–orbit coupling, in PySCF, 3 runs (1 to 14 atoms): 22 to 3,067 s each on 4 vCPUs (AMD EPYC).", "search over shapes, conformers and spins, with the learned potential OrbMol-v2 (14 atoms): 24 s on 4 vCPUs (AMD EPYC).", "ωB97X-D3(BJ) relaxations of a neutral species, with its vibrations, and its single points in four functionals and with spin–orbit coupling, and its ions at that structure, its Hartree–Fock orbitals and its dipole in small fields, in PySCF (17 atoms): 3,663 s on 8 vCPUs (AMD EPYC).", "ωB97X-D3(BJ) relaxations of a cation, with its vibrations, and its single points in four functionals and with spin–orbit coupling, in PySCF (17 atoms): 3,886 s on 8 vCPUs (AMD EPYC).", "ωB97X-D3(BJ) relaxations of an anion, with its vibrations, and its single points in four functionals and with spin–orbit coupling, in PySCF (17 atoms): 4,136 s on 8 vCPUs (Intel Xeon)."]}